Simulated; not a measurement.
{"formula": "BaZrPd2Sb2", "space_group": "P-3m1", "property": "relaxed structure and formation energy", "method": {"name": "r²SCAN+rVV10", "program": "dft"}, "notes": ["A learned potential took the relaxation's first steps, and DFT finished it. No distortion of lower symmetry was looked for, except any that an order of spins or orbitals brings, so the crystal may be unstable against one.", "The values with spin–orbit coupling rest on a further run, with no atom moved. All the others leave it out.", "The hull is built from a list of measured and predicted phases of these elements, in the same method. Most of those were relaxed by a learned potential and then loosely by DFT, which in a few left the potential's cell as it was.", "In our tests the cohesive energies of 22 transition metals missed by 0.4 eV per atom on average, and a compound carries its elements' errors in proportion.", "The states at the Fermi level are averaged over about 0.1 eV.", "Our list of phases has no other structure of this formula, so none was compared."], "values": {"formation_energy_eV_per_atom": -0.978, "energy_above_hull_meV_per_atom": 0, "cohesive_energy_eV_per_atom": 4.76, "band_gap_eV": 0.0, "states_at_fermi_level_per_eV_per_atom": 0.43, "unenhanced_sommerfeld_coefficient_mJ_per_K2_per_mol_of_atoms": 1.01, "density_g_per_cm3": 7.72, "volume_Å3_per_atom": 24.55, "magnetic_order": "none", "formation_energy_with_spin_orbit_eV_per_atom": -0.975, "band_gap_with_spin_orbit_eV": 0.0, "states_at_fermi_level_with_spin_orbit_per_eV_per_atom": 0.42, "dimensions_of_bonding": 3, "is_polar": false, "nearest_neighbours_Å": {"Pd–Sb": 2.72, "Zr–Pd": 2.87, "Ba–Sb": 3.48}, "neighbours": {"Ba": "6 Sb at 3.48 Å and 6 Pd at 3.95 Å", "Zr": "6 Pd at 2.87 Å and 6 Sb at 3.19 Å", "Pd": "4 Sb (3 at 2.72 and 1 at 2.94 Å), 3 Zr at 2.87 Å, 3 Pd at 3.48 Å and 3 Ba at 3.95 Å", "Sb": "4 Pd (3 at 2.72 and 1 at 2.94 Å), 3 Zr at 3.19 Å and 3 Ba at 3.48 Å"}, "lowest_mixture_of_other_formulas": [{"formula": "Zr3Pd4Sb4", "space_group": "I-42m", "share_of_atoms": 0.471, "formation_energy_eV_per_atom": -0.816, "structure_is_from": "OQMD"}, {"formula": "Ba5Sb4", "space_group": "Cmce", "share_of_atoms": 0.257, "formation_energy_eV_per_atom": -1.316, "structure_is_from": "the Materials Project"}, {"formula": "ZrPd3", "space_group": "P6_3/mmc", "share_of_atoms": 0.152, "formation_energy_eV_per_atom": -0.854, "structure_is_from": "the Materials Project"}, {"formula": "BaPd2Sb2", "space_group": "P4/nmm", "share_of_atoms": 0.119, "formation_energy_eV_per_atom": -0.873, "structure_is_from": "the Materials Project"}], "energy_above_that_mixture_meV_per_atom": -21}, "structure": {"cell": {"a": 4.567, "c": 8.155}, "sites": [["Ba", "1a", 0, 0, 0], ["Zr", "1b", 0, 0, 0.5], ["Pd", "2d", "1/3", "2/3", 0.3605], ["Sb", "2d", "1/3", "2/3", 0.7209]], "relaxed_in": "r²SCAN+rVV10", "before_relaxation": {"source": "a calculated one from the Alexandria database", "space_group": "P-3m1", "cell": {"a": 4.624, "c": 8.186}, "sites": [["Ba", "1a", 0, 0, 0], ["Zr", "1b", 0, 0, 0.5], ["Pd", "2d", "1/3", "2/3", 0.3579], ["Sb", "2d", "1/3", "2/3", 0.7183]]}}, "notes_on_the_results": {"notes": ["The formation energy is relative to bcc Ba, ω-Zr (lower in r²SCAN+rVV10 than its usual form), fcc Pd (ferromagnetic in r²SCAN+rVV10, unlike the real metal; the moments lower that metal by about 10 meV per Pd atom) and rhombohedral Sb.", "The relaxed crystal is itself among the listed phases, one from Alexandria.", "No lower state came from starting with parallel or opposed spins."], "on_the_method": {"known_error": "On compounds with a large volume per atom in our tests, it missed measured formation enthalpies by 0.06 eV per atom and volumes by 1.7% on average. Its competing phases and elements may have used any of our builds. Put on one zero, their energies agreed within 0.13 meV per atom in nine of ten, but about one magnetic run in fifty ended in another state."}}, "run_times": {"relaxation_and_ground_state": ["The learned potential PET-MAD, first guess at the structure, which DFT may not use (6 atoms): 11 s on 4 vCPUs (AMD EPYC).", "r²SCAN+rVV10 single point, 7 runs (6 atoms): from 5 s (243 k-points, light settings) to 14 s (726 k-points) on 4 vCPUs, summing to 73 s.", "r²SCAN+rVV10 single point, 3 runs (12 atoms, 144 k-points, spin-polarised, light settings): 7 to 14 s each on 16 vCPUs (AMD EPYC), summing to 35 s.", "r²SCAN+rVV10 relaxation (6 atoms, 320 k-points, 6 steps): 8 s on 16 vCPUs (AMD EPYC).", "r²SCAN+rVV10 single point with band energies (6 atoms, 375 k-points, bands at 208 k-points): 13 s on 16 vCPUs (AMD EPYC).", "r²SCAN+rVV10 single point with density of states (6 atoms, 196 k-points, 1,568-point k-mesh for the density of states): 8 s on 16 vCPUs (AMD EPYC).", "r²SCAN+rVV10+SOC single point with density of states (6 atoms, 196 k-points, 1,568-point k-mesh for the density of states): 20 s on 16 vCPUs (AMD EPYC).", "Together these used 28 vCPU-minutes."]}}